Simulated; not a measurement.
{"formula": "MgRuO4", "space_group": "P2/c", "property": "phonon spectrum", "method": {"name": "harmonic phonons by finite displacements in r²SCAN", "program": "The DFT code for the forces and phonopy 4.13 for the interpolation, with our own scripts for the force constants and sums", "known_error": "In our tests of r²SCAN on magnetic insulators, mostly with a U, the highest optical frequency at Γ, without any longitudinal shift, was typically 1% from the measured one and at worst 35% (17 crystals), and the entropy, which lacks the spins' part, up to 22% too low (4)."}, "notes": ["The force constants are from frozen waves at 12 distinct wavevectors, on a superlattice that is at least 11 Å across.", "The k-mesh stands for a supercell 39 Å across, and not the 48 or more that we aim at in a metal, to keep within our limits on one calculation's memory and time.", "In its magnetic state the force constants repeat in a cell 2 times the primitive one, in which modes are counted.", "The modes are counted in a larger cell than the crystal's primitive one, and each wave holds several of the crystal's own. So Γ, the zone's boundary and a wave that doubles the cell are here the larger cell's, and no frequency counts as the crystal's value at one of those.", "The sums over the modes are given whether or not the crystal survives to each temperature, and leave out anharmonicity, thermal expansion and the spins' part.", "An instability between the calculated wavevectors could be missed, as could a weak one to a uniform strain.", "The Debye temperature is that of a Debye spectrum with the same mean frequency, and can lie far from the usual one, which rests on the sound waves.", "Wavevectors q are in the reciprocal axes of the conventional cell.", "The remaining notes are on the crystal's structure and ground state.", "r²SCAN can choose the wrong magnetic order, or give one to a crystal that really has none."], "caution": "Some of these results are doubtful; see the notes after them.", "values": {"has_imaginary_modes": false, "highest_frequency_cm-1": 853, "dispersion_in_the_larger_cell_cm-1": {"(ζ, 0, 0)": {"ζ = 0": [0, 0, 0, 104, 105, 114, 127, 166, 178, 183, 191, 207, 211, 234, 238, 238, 248, 250, 261, 262, 265, 266, 269, 280, 288, 289, 291, 293, 309, 311, 321, 324, 325, 340, 341, 351, 358, 364, 368, 369, 382, 393, 411, 422, 425, 433, 438, 444, 476, 478, 485, 487, 511, 514, 518, 531, 555, 575, 610, 620, 622, 627, 629, 643, 719, 723, 724, 728, 756, 761, 821, 853], "ζ = 1/8*": [32, 36, 56, 89, 95, 124, 127, 148, 183, 184, 190, 202, 216, 233, 235, 240, 245, 252, 263, 264, 267, 270, 277, 280, 284, 289, 296, 299, 304, 314, 320, 324, 325, 339, 341, 346, 356, 358, 372, 376, 384, 391, 413, 423, 425, 430, 439, 443, 478, 480, 484, 486, 512, 517, 517, 529, 557, 571, 610, 616, 625, 629, 630, 641, 719, 722, 726, 729, 758, 760, 827, 850], "ζ = 1/4": [60, 60, 72, 72, 107, 107, 131, 131, 184, 184, 191, 191, 226, 226, 239, 239, 249, 249, 263, 263, 270, 270, 278, 278, 295, 295, 297, 297, 315, 315, 316, 316, 330, 330, 342, 342, 357, 357, 376, 376, 387, 387, 421, 421, 425, 425, 441, 441, 481, 481, 484, 484, 514, 514, 523, 523, 564, 564, 613, 613, 627, 627, 636, 636, 720, 720, 728, 728, 759, 759, 839, 839]}, "(0, ζ, 0)": {"ζ = 0": [0, 0, 0, 104, 105, 114, 127, 166, 178, 183, 191, 207, 211, 234, 238, 238, 248, 250, 261, 262, 265, 266, 269, 280, 288, 289, 291, 293, 309, 311, 321, 324, 325, 340, 341, 351, 358, 364, 368, 369, 382, 393, 411, 422, 425, 433, 438, 444, 476, 478, 485, 487, 511, 514, 518, 531, 555, 575, 610, 620, 622, 627, 629, 643, 719, 723, 724, 728, 756, 761, 821, 853], "ζ = 1/4*": [48, 61, 95, 103, 109, 113, 121, 149, 179, 191, 209, 212, 222, 226, 230, 249, 250, 260, 262, 263, 270, 274, 275, 279, 281, 288, 288, 296, 300, 310, 319, 325, 334, 339, 343, 359, 361, 370, 370, 377, 382, 397, 406, 412, 417, 429, 434, 441, 474, 476, 481, 489, 514, 515, 518, 535, 562, 578, 615, 628, 628, 631, 638, 645, 717, 721, 726, 731, 754, 761, 828, 839], "ζ = 1/2": [82, 94, 103, 106, 110, 113, 133, 151, 164, 183, 220, 225, 227, 234, 244, 249, 260, 262, 265, 265, 267, 271, 275, 276, 276, 282, 291, 293, 306, 306, 310, 330, 334, 348, 354, 359, 367, 368, 378, 384, 390, 396, 400, 404, 407, 427, 430, 434, 471, 477, 478, 489, 518, 518, 519, 539, 567, 581, 624, 632, 635, 635, 647, 648, 708, 719, 726, 748, 754, 758, 819, 834]}, "(0, 0, ζ)": {"ζ = 0": [0, 0, 0, 104, 105, 114, 127, 166, 178, 183, 191, 207, 211, 234, 238, 238, 248, 250, 261, 262, 265, 266, 269, 280, 288, 289, 291, 293, 309, 311, 321, 324, 325, 340, 341, 351, 358, 364, 368, 369, 382, 393, 411, 422, 425, 433, 438, 444, 476, 478, 485, 487, 511, 514, 518, 531, 555, 575, 610, 620, 622, 627, 629, 643, 719, 723, 724, 728, 756, 761, 821, 853], "ζ = 1/4*": [63, 68, 115, 118, 119, 143, 145, 145, 175, 177, 187, 204, 208, 211, 220, 239, 242, 242, 256, 257, 265, 269, 281, 281, 288, 295, 296, 298, 308, 319, 329, 331, 333, 337, 345, 346, 360, 366, 374, 383, 390, 395, 407, 418, 425, 431, 443, 448, 483, 486, 487, 493, 511, 511, 526, 532, 562, 569, 613, 623, 627, 631, 635, 649, 717, 721, 726, 728, 767, 771, 814, 838], "ζ = 1/2": [117, 117, 125, 125, 137, 137, 147, 147, 183, 183, 192, 192, 203, 203, 216, 216, 250, 250, 251, 251, 264, 264, 274, 274, 286, 286, 294, 294, 318, 318, 328, 328, 341, 341, 352, 352, 357, 357, 377, 377, 387, 387, 414, 414, 434, 434, 449, 449, 489, 489, 497, 497, 510, 510, 534, 534, 559, 559, 627, 627, 630, 630, 648, 648, 718, 718, 725, 725, 795, 795, 803, 803]}}, "density_of_states": {"bin_width_cm-1": 50, "percent_of_modes": [0, 2, 8, 4, 10, 12, 11, 10, 8, 6, 6, 3, 7, 1, 6, 3, 3, 0]}, "mean_frequency_cm-1": 395, "mean_frequency_by_element_cm-1": {"Mg": 299, "Ru": 267, "O": 450}, "debye_temperature_of_the_mean_frequency_K": 757, "widest_gap_cm-1": 48, "branch_groups": [{"branches": 48, "range_cm-1": [0, 456], "kinetic_energy_percent": {"O": 54, "Mg": 24, "Ru": 21}}, {"branches": 4, "range_cm-1": [471, 498], "kinetic_energy_percent": {"O": 94}}, {"branches": 4, "range_cm-1": [505, 548], "kinetic_energy_percent": {"O": 93}}, {"branches": 2, "range_cm-1": [555, 585], "kinetic_energy_percent": {"O": 89}}, {"branches": 6, "range_cm-1": [599, 660], "kinetic_energy_percent": {"O": 93}}, {"branches": 8, "range_cm-1": [708, 853], "kinetic_energy_percent": {"O": 90, "Ru": 10}}], "zero_point_energy_meV_per_atom": 73.4, "vibrational_free_energy_meV_per_atom": {"50 K": 73, "100 K": 72, "200 K": 66, "298 K": 53, "600 K": -23, "1000 K": -178}, "vibrational_entropy_J_per_K_mol_atoms": {"50 K": 0.6, "100 K": 3.0, "200 K": 9.8, "298 K": 16.2, "600 K": 30.9, "1000 K": 42.9}, "isochoric_heat_capacity_J_per_K_mol_atoms": {"50 K": 1.6, "100 K": 6.0, "200 K": 13.9, "298 K": 18.3, "600 K": 22.8, "1000 K": 24.1}, "isochoric_specific_heat_at_298_K_J_per_g_K": 0.579, "mean_on_site_force_constant_N_per_m": {"Mg": 140, "Ru": 634, "O": 225}, "rms_displacement_along_one_axis_at_298_K_Å": {"Mg": 0.076, "Ru": 0.058, "O": 0.078}, "rms_displacement_along_one_axis_at_0_K_Å": {"Mg": 0.051, "Ru": 0.031, "O": 0.055}, "rms_displacement_by_axis_at_298_K_Å": {"Mg": {"a": 0.077, "b": 0.08, "c": 0.072}, "Ru": {"a": 0.063, "b": 0.057, "c": 0.054}, "O": {"a": 0.08, "b": 0.079, "c": 0.075}}}, "structure": {"cell": {"a": 4.637, "b": 5.502, "c": 5.048, "beta": 92.88}, "sites": [["Mg", "2e", 0, 0.1655, 0.25], ["Ru", "2f", 0.5, 0.6623, 0.25], ["O", "4g", 0.236, 0.1328, 0.6066], ["O", "4g", 0.2881, 0.3834, 0.0701]], "relaxed_in": "r²SCAN", "starting_structure": "a calculated one from the Open Quantum Materials Database"}, "ground_state": {"method": "r²SCAN", "program": "dft", "energy_above_hull_meV_per_atom": 43, "magnetic_order": "antiferromagnetic"}, "notes_on_the_results": {"notes": ["With so small a gap the electrons are smeared by 0.15 eV, as a metal's are, which can put some of them across it.", "The band gap in r²SCAN is too small for Born charges, so the LO–TO splitting is left out near Γ, and the top of each band of modes may be too low. So may the highest frequency, and any gap between the bands may be too wide or not be real.", "At Γ the optical modes are at 104, 105, 114, 127, 166, 178, 183, 191, 207, 211, 234, 238, 238, 248, 250, 261, 262, 265, 266, 269, 280, 289, 289, 291, 293, 309, 311, 321, 324, 325, 340, 341, 351, 358, 364, 368, 369, 382, 393, 411, 422, 425, 433, 438, 444, 476, 478, 485, 487, 511, 514, 518, 531, 555, 575, 610, 620, 622, 627, 629, 643, 719, 723, 724, 728, 756, 761, 821 and 853 cm⁻¹.", "On the zone's boundary, where a wave doubles the cell, the lowest mode at each point is 60 cm⁻¹ at q = (1/4, 0, 0), 82 cm⁻¹ at q = (0, 1/2, 0), 95 cm⁻¹ at q = (1/4, 1/2, 0), 115 cm⁻¹ at q = (1/4, 0, −1/2), 117 cm⁻¹ at q = (0, 0, 1/2), 126 cm⁻¹ at q = (1/4, 1/2, −1/2) and 129 cm⁻¹ at q = (0, 1/2, 1/2). The softest has 55% of its kinetic energy on Ru, 33% on O and 12% on Mg.", "The forces are those of its calculated antiferromagnetic order at 0 K.", "The dispersion's lines are in the reciprocal axes of the conventional cell, and run from Γ up to the wave that doubles the cell in which modes are counted, so each point also has the modes that are folded onto it. A point with * is interpolated, which is least sure for the lowest branches, and can make a real mode imaginary. Without the LO–TO splitting, its longitudinal modes may be too low at ζ = 0, and any interpolated point is less sure.", "The remaining notes are on the crystal's structure and ground state.", "In its magnetic order, a distortion shifts atoms by up to 0.07 Å, which is averaged out in the structure that is given.", "Without a U, the gap in r²SCAN of a compound with moments on an open d shell can be several times too narrow.", "The ground state leaves out spin–orbit coupling, which is strong on Ru, and can change or remove the moments, and with them the order and any gap."]}, "run_times": {"this_property": ["r²SCAN single point, 240 runs (spin-polarised): from 86 s (48 atoms, 96 k-points) to 17 min (96 atoms, 48 k-points) on 16 vCPUs, summing to 22 h.", "phonopy, phonon spectrum and thermal properties from given force constants (24 atoms): 3 s on 4 vCPUs (AMD EPYC).", "phonopy, phonon density of states from given force constants (24 atoms): 3 s on 4 vCPUs (AMD EPYC).", "phonopy, phonon dispersion from given force constants (24 atoms): 2 s on 4 vCPUs (AMD EPYC).", "Together these used 346 vCPU-hours."]}}